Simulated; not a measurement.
{"material": "amorphous Al₀.₆Sc₀.₄O₀.₉₁N₀.₃₉ on monolayer WSe₂", "family": "amorphous insulators on monolayer channels", "design": {"channel": "WSe2", "host": "Al", "guest": "Sc", "share": 0.4, "nitrogen": 0.3}, "what": "one periodic stack of amorphous Al₀.₆Sc₀.₄O₀.₉₁N₀.₃₉ and monolayer WSe₂, with two interfaces", "formula": "Al36Sc24W12H8N24O58Se24", "method": "A stack is periodic, with one perfect trigonal prismatic sheet of 12 formula units between the two faces of a film of the insulator. The film was melted and quenched alone by the learned potential PET-MAD, with every mass set to 25 u, and four hydrogens on each face, which extra anions balance (two H₂O in an oxide). Restraints kept it within 21 Å, the anions apart, and each hydrogen on an anion near its face. That potential, with D3's dispersion, laid the sheet on the film and set the stack's height. Then r²SCAN+rVV10 relaxed its atoms for up to about eight steps at Γ, and r²SCAN at one other k-point lined up the sheet and the film's middle by the potentials at their atoms. The insulator's edges are medians over 6 cells of the glass alone, which PET-MAD quenched and r²SCAN relaxed. They are from PBE0 with 1/ε∞ of exact exchange, in one snapshot of PET-MAD's zero-point and 300 K vibrations. The sheet is cut from the 2H crystal, as r²SCAN+rVV10 relaxes that. Its edges are the free sheet's in HSE06, each moved as spin–orbit coupling moves r²SCAN's. The code is our DFT code, but for the crystal, the spin–orbit shifts and the glass's ε∞, which are VASP's.", "check_against_measurements": {"summary": "This method failed its check, against 20 barriers for holes by photoemission on MoS₂ and WS₂ of one or more layers. A change of insulator was 1.31 eV off (root mean square), where 0.5 was allowed and predicting no change gives 1.28. The values were 1.0 eV off, and the worst, one each of TiO₂ and ZnO, 2.5 eV. Three changes of channel on silica were 0.95 eV off, against 0.57. Six conduction edges by internal photoemission were from 0.4 eV too low to 1.4 eV too high. These figures are from before hydrogen was tethered to the anions in the melt. The channel's gap, which the barrier for electrons subtracts, is unchecked, as are the density, the permittivity and the bonds.", "properties": {}}, "caveats": ["The barriers rest on the dipoles of the film's faces, which the potential and the assumed amount of hydrogen set, and the standard errors leave that out. The potential feels no long-range field, and nothing keeps a film unpolarised. So a stack's barriers are for the film's middle, between faces whose own can differ by 2 eV. An insulator that is grown on a sheet may meet it quite differently, and its screening of the sheet's gap isn't included.", "A stack has a gap if r²SCAN gives it over 0.3 eV at its one k-point. The others are averaged in, and the mean is unsound if they are the majority.", "By our own rule, a cell is partly crystallised if its cations' strongest Bragg peak is over half a perfect crystal's. Glassy ones have 0.15 to 0.4 of it, and some lie between.", "The hybrid's gaps of these glasses can miss those of real films by about 2 eV either way. Silica's is 9.9 eV against a measured 8.9 (Afanas'ev and Stesmans, 2000).", "The quick quench leaves defects in some films, such as molecules of water, or silicon with under four anions."], "this_stack": {"electron_barrier_ev": 1.705, "hole_barrier_ev": 1.376, "r2scan_gap_at_one_k_point_ev": 1.95}, "mean_of_all_stacks": {"electron_barrier_ev": 1.585, "hole_barrier_ev": 1.494, "percent_with_a_gap": 100.0}, "partly_crystallised": false, "strongest_bragg_peak_of_the_cations": 0.266, "closest_pair_across_without_hydrogen": {"atoms": "Se–O", "angstrom": 2.93}, "hydrogens_on_no_anion": 0, "oxygens_with_two_or_more_hydrogens": 0, "quench_ps": 14.4, "structure_from_learned_potential": {"lattice_angstrom": [[11.424, 0.0, 0.0], [-5.712, 9.894, 0.0], [0.0, 0.0, 26.152]], "sites_fractional": [["W", 0.1677, 0.647, 0.0565], ["Se", 0.8351, 0.3139, 0.9926], ["Se", 0.8346, 0.3098, 0.1191], ["W", 0.3339, 0.9793, 0.056], ["Se", 0.0008, 0.6459, 0.993], ["Se", 0.0012, 0.6471, 0.1204], ["W", 0.1675, 0.1459, 0.0561], ["Se", 0.8339, 0.8107, 0.9922], ["Se", 0.8346, 0.8135, 0.1197], ["W", 0.3331, 0.4789, 0.0567], ["Se", 0.0023, 0.1464, 0.9918], ["Se", 0.0004, 0.1452, 0.1194], ["W", 0.4973, 0.8115, 0.056], ["Se", 0.1683, 0.4806, 0.9926], ["Se", 0.1668, 0.4791, 0.12], ["W", 0.5006, 0.3122, 0.0565], ["Se", 0.1678, 0.9797, 0.9921], ["Se", 0.1679, 0.98, 0.1199], ["W", 0.6678, 0.6462, 0.0567], ["Se", 0.3346, 0.3131, 0.993], ["Se", 0.334, 0.3125, 0.1201], ["W", 0.8361, 0.979, 0.0551], ["Se", 0.4995, 0.6464, 0.9941], ["Se", 0.5001, 0.646, 0.12], ["W", 0.6667, 0.1461, 0.0552], ["Se", 0.3327, 0.8128, 0.9921], ["Se", 0.3333, 0.8133, 0.1203], ["W", 0.8356, 0.4797, 0.0572], ["Se", 0.5, 0.1463, 0.9921], ["Se", 0.5014, 0.1459, 0.1196], ["W", 0.0014, 0.8133, 0.0562], ["Se", 0.6692, 0.4787, 0.9941], ["Se", 0.6676, 0.4794, 0.1202], ["W", 0.0021, 0.3123, 0.0558], ["Se", 0.6665, 0.9782, 0.9921], ["Se", 0.6667, 0.9774, 0.1165], ["Al", 0.3785, 0.6171, 0.607], ["Sc", 0.9276, 0.5819, 0.6501], ["Al", 0.7599, 0.219, 0.3605], ["Sc", 0.3174, 0.6834, 0.4298], ["Al", 0.7342, 0.4297, 0.2741], ["Sc", 0.4974, 0.2252, 0.3852], ["O", 0.1509, 0.7755, 0.6742], ["Sc", 0.5634, 0.7235, 0.3185], ["Sc", 0.0599, 0.6036, 0.5109], ["N", 0.1621, 0.0496, 0.6444], ["Sc", 0.0022, 0.0664, 0.613], ["Al", 0.1998, 0.1356, 0.3208], ["N", 0.3463, 0.3588, 0.463], ["Al", 0.0193, 0.4137, 0.8102], ["N", 0.3444, 0.1255, 0.7632], ["O", 0.7196, 0.2834, 0.3044], ["Sc", 0.7421, 0.0897, 0.7496], ["O", 0.2437, 0.5397, 0.651], ["N", 0.4388, 0.4038, 0.365], ["O", 0.8648, 0.2688, 0.5913], ["O", 0.5605, 0.371, 0.7251], ["Al", 0.9544, 0.8011, 0.4382], ["O", 0.3677, 0.0348, 0.8558], ["O", 0.0305, 0.5726, 0.5864], ["Sc", 0.5445, 0.2182, 0.679], ["N", 0.6652, 0.4271, 0.4112], ["Sc", 0.2042, 0.9103, 0.3929], ["O", 0.0777, 0.0528, 0.8352], ["O", 0.0087, 0.939, 0.7335], ["O", 0.7914, 0.8667, 0.6249], ["O", 0.8809, 0.7515, 0.8053], ["O", 0.5867, 0.4321, 0.2869], ["Al", 0.855, 0.3048, 0.5262], ["Al", 0.7658, 0.6943, 0.6133], ["N", 0.6171, 0.6081, 0.4655], ["N", 0.2663, 0.1648, 0.5388], ["Al", 0.7326, 0.9911, 0.2835], ["Sc", 0.8791, 0.7825, 0.3187], ["Sc", 0.5382, 0.7954, 0.7635], ["O", 0.4681, 0.1751, 0.4615], ["N", 0.1288, 0.2709, 0.6056], ["Al", 0.2671, 0.5045, 0.7157], ["O", 0.3906, 0.0214, 0.669], ["O", 0.7959, 0.9379, 0.7778], ["O", 0.5272, 0.5115, 0.9026], ["O", 0.2652, 0.7086, 0.5031], ["Al", 0.9524, 0.9322, 0.797], ["Al", 0.667, 0.75, 0.4222], ["O", 0.215, 0.4693, 0.4062], ["O", 0.8252, 0.5651, 0.3181], ["N", 0.2203, 0.9008, 0.5656], ["O", 0.8125, 0.4205, 0.2199], ["Sc", 0.3549, 0.8308, 0.6744], ["Al", 0.6622, 0.3811, 0.5768], ["Al", 0.537, 0.4969, 0.8383], ["N", 0.5539, 0.6459, 0.6184], ["O", 0.2892, 0.2538, 0.2736], ["O", 0.8856, 0.5404, 0.7369], ["O", 0.3356, 0.8456, 0.3908], ["O", 0.6941, 0.5174, 0.813], ["Sc", 0.5424, 0.5799, 0.5369], ["Al", 0.8744, 0.5842, 0.8044], ["N", 0.7031, 0.6912, 0.361], ["O", 0.7623, 0.6885, 0.5458], ["O", 0.4345, 0.566, 0.2818], ["Al", 0.0543, 0.427, 0.4339], ["N", 0.0335, 0.3937, 0.5041], ["O", 0.7806, 0.4131, 0.5233], ["Sc", 0.9172, 0.5591, 0.3894], ["O", 0.7624, 0.8572, 0.2829], ["O", 0.6706, 0.0129, 0.6046], ["O", 0.0621, 0.9792, 0.2922], ["O", 0.8338, 0.1396, 0.3198], ["Sc", 0.2049, 0.3274, 0.5298], ["N", 0.1302, 0.2064, 0.3666], ["O", 0.3939, 0.3471, 0.8196], ["N", 0.5272, 0.7791, 0.4027], ["O", 0.2609, 0.8569, 0.7641], ["Al", 0.3982, 0.3064, 0.7531], ["Al", 0.5067, 0.4653, 0.4284], ["O", 0.7568, 0.0807, 0.2248], ["Sc", 0.2018, 0.9782, 0.7179], ["N", 0.0181, 0.5691, 0.8235], ["O", 0.5635, 0.6475, 0.8031], ["Al", 0.2525, 0.2645, 0.6513], ["N", 0.0814, 0.3234, 0.858], ["O", 0.6165, 0.8789, 0.696], ["Sc", 0.2798, 0.1349, 0.8393], ["Al", 0.6415, 0.9957, 0.5391], ["Al", 0.4177, 0.4087, 0.2934], ["O", 0.3572, 0.6888, 0.7317], ["N", 0.7137, 0.2092, 0.6965], ["Al", 0.1152, 0.8637, 0.623], ["O", 0.3071, 0.0881, 0.357], ["N", 0.3202, 0.379, 0.7099], ["Al", 0.8172, 0.8519, 0.5202], ["N", 0.0067, 0.7803, 0.3748], ["Al", 0.4065, 0.2627, 0.4981], ["O", 0.899, 0.6363, 0.4655], ["O", 0.4174, 0.2961, 0.6351], ["Al", 0.8518, 0.3684, 0.724], ["O", 0.9841, 0.9665, 0.5431], ["O", 0.876, 0.0961, 0.6778], ["Al", 0.7241, 0.5145, 0.4792], ["Sc", 0.3538, 0.1104, 0.5979], ["N", 0.6007, 0.1031, 0.3955], ["O", 0.8377, 0.8558, 0.4518], ["O", 0.7081, 0.6858, 0.712], ["Sc", 0.1332, 0.6569, 0.7586], ["Sc", 0.0281, 0.2858, 0.3383], ["Al", 0.652, 0.5151, 0.3502], ["Sc", 0.8441, 0.2815, 0.2442], ["Al", 0.399, 0.0008, 0.7941], ["Sc", 0.061, 0.4179, 0.6124], ["O", 0.5582, 0.4029, 0.529], ["Sc", 0.8281, 0.8981, 0.7015], ["O", 0.57, 0.2127, 0.598], ["Al", 0.572, 0.1018, 0.4653], ["O", 0.0415, 0.358, 0.2639], ["O", 0.3404, 0.5156, 0.5514], ["Al", 0.269, 0.3449, 0.3992], ["Sc", 0.5525, 0.4933, 0.6703], ["Al", 0.3419, 0.8401, 0.5488], ["O", 0.7247, 0.1483, 0.5012], ["O", 0.5453, 0.9785, 0.781], ["O", 0.0922, 0.6002, 0.4294], ["O", 0.4856, 0.9661, 0.5116], ["N", 0.9206, 0.3559, 0.3859], ["O", 0.9729, 0.4333, 0.6752], ["O", 0.1191, 0.916, 0.4624], ["Al", 0.1482, 0.9882, 0.5239], ["Al", 0.6132, 0.8388, 0.6264], ["Al", 0.7786, 0.1554, 0.6416], ["O", 0.1438, 0.4778, 0.762], ["O", 0.9415, 0.7595, 0.6286], ["N", 0.7208, 0.5069, 0.6285], ["N", 0.5545, 0.9102, 0.3056], ["Al", 0.7148, 0.6645, 0.7771], ["O", 0.8716, 0.2846, 0.7796], ["N", 0.4184, 0.7956, 0.6045], ["O", 0.674, 0.8669, 0.5267], ["Al", 0.513, 0.9205, 0.3738], ["H", 0.1245, 0.419, 0.2467], ["H", 0.7185, 0.033, 0.1928], ["H", 0.048, 0.0023, 0.2581], ["H", 0.4912, 0.9155, 0.2796], ["H", 0.0612, 0.2276, 0.8473], ["H", 0.0477, 0.3155, 0.8948], ["H", 0.1844, 0.3793, 0.86], ["H", 0.5902, 0.5964, 0.9177]]}, "structure_after_r2scan": {"lattice_angstrom": [[11.424, 0.0, 0.0], [-5.712, 9.894, 0.0], [0.0, 0.0, 26.152]], "sites_fractional": [["W", 0.1111, 0.5867, 0.0593], ["Se", 0.7783, 0.2529, 0.9955], ["Se", 0.7791, 0.253, 0.1224], ["W", 0.2788, 0.9193, 0.0592], ["Se", 0.9446, 0.5855, 0.9951], ["Se", 0.9457, 0.5876, 0.1233], ["W", 0.1123, 0.0858, 0.0588], ["Se", 0.7774, 0.7514, 0.9955], ["Se", 0.7786, 0.7523, 0.123], ["W", 0.2788, 0.4188, 0.0598], ["Se", 0.9453, 0.0854, 0.9949], ["Se", 0.9463, 0.0851, 0.1228], ["W", 0.4426, 0.7504, 0.0599], ["Se", 0.112, 0.4193, 0.9959], ["Se", 0.1111, 0.419, 0.123], ["W", 0.4455, 0.2519, 0.0597], ["Se", 0.1125, 0.9191, 0.995], ["Se", 0.1117, 0.9192, 0.1229], ["W", 0.6101, 0.5848, 0.0597], ["Se", 0.2798, 0.253, 0.9953], ["Se", 0.2783, 0.2516, 0.1234], ["W", 0.7791, 0.919, 0.059], ["Se", 0.4432, 0.5858, 0.9963], ["Se", 0.4441, 0.5846, 0.1242], ["W", 0.6111, 0.0857, 0.0591], ["Se", 0.2782, 0.7524, 0.9953], ["Se", 0.2769, 0.7522, 0.1236], ["W", 0.7793, 0.4203, 0.0598], ["Se", 0.4451, 0.0858, 0.9952], ["Se", 0.4451, 0.0853, 0.1235], ["W", 0.9454, 0.7523, 0.0589], ["Se", 0.6123, 0.4183, 0.9963], ["Se", 0.6118, 0.419, 0.1239], ["W", 0.945, 0.2512, 0.0591], ["Se", 0.6101, 0.9176, 0.9957], ["Se", 0.611, 0.9176, 0.1221], ["Al", 0.3935, 0.6329, 0.6066], ["Sc", 0.9428, 0.5996, 0.6492], ["Al", 0.7716, 0.2302, 0.3602], ["Sc", 0.3267, 0.6953, 0.4289], ["Al", 0.7457, 0.4414, 0.2738], ["Sc", 0.5115, 0.2372, 0.3826], ["O", 0.1628, 0.7916, 0.6735], ["Sc", 0.5749, 0.7356, 0.3179], ["Sc", 0.071, 0.6184, 0.5096], ["N", 0.176, 0.0666, 0.6441], ["Sc", 0.0146, 0.0835, 0.6123], ["Al", 0.2132, 0.1478, 0.3189], ["N", 0.359, 0.3728, 0.4618], ["Al", 0.0339, 0.4291, 0.8097], ["N", 0.3591, 0.1416, 0.7626], ["O", 0.7245, 0.294, 0.3058], ["Sc", 0.7558, 0.106, 0.7489], ["O", 0.2587, 0.5545, 0.6504], ["N", 0.4526, 0.4163, 0.3638], ["O", 0.8808, 0.2841, 0.5905], ["O", 0.5736, 0.3865, 0.7248], ["Al", 0.967, 0.8145, 0.4374], ["O", 0.3782, 0.0478, 0.855], ["O", 0.0449, 0.5887, 0.5853], ["Sc", 0.557, 0.2332, 0.6791], ["N", 0.678, 0.4412, 0.41], ["Sc", 0.2165, 0.9238, 0.3921], ["O", 0.0926, 0.0701, 0.8349], ["O", 0.0232, 0.9571, 0.7334], ["O", 0.8055, 0.8838, 0.6243], ["O", 0.8965, 0.7689, 0.8044], ["O", 0.6006, 0.4491, 0.2847], ["Al", 0.8689, 0.3195, 0.5255], ["Al", 0.7784, 0.7112, 0.6125], ["N", 0.6308, 0.6207, 0.4645], ["N", 0.281, 0.1798, 0.5379], ["Al", 0.7442, 0.0019, 0.2829], ["Sc", 0.8907, 0.7937, 0.3178], ["Sc", 0.5537, 0.8115, 0.7632], ["O", 0.4792, 0.1882, 0.4593], ["N", 0.1446, 0.2874, 0.6042], ["Al", 0.2815, 0.5205, 0.7152], ["O", 0.4034, 0.0371, 0.6685], ["O", 0.8088, 0.953, 0.7773], ["O", 0.551, 0.5317, 0.9031], ["O", 0.2767, 0.7245, 0.5021], ["Al", 0.9665, 0.9497, 0.7967], ["Al", 0.6795, 0.7631, 0.4216], ["O", 0.2237, 0.4788, 0.4034], ["O", 0.8388, 0.5777, 0.3171], ["N", 0.2329, 0.9168, 0.5652], ["O", 0.8205, 0.4234, 0.22], ["Sc", 0.3677, 0.8469, 0.674], ["Al", 0.6762, 0.3962, 0.5759], ["Al", 0.554, 0.5136, 0.8385], ["N", 0.5692, 0.6635, 0.6181], ["O", 0.3042, 0.266, 0.2718], ["O", 0.9028, 0.5588, 0.7364], ["O", 0.3465, 0.8575, 0.3895], ["O", 0.7106, 0.5346, 0.8128], ["Sc", 0.558, 0.5962, 0.536], ["Al", 0.8903, 0.6018, 0.8042], ["N", 0.7145, 0.7039, 0.3601], ["O", 0.7759, 0.706, 0.5452], ["O", 0.4456, 0.5785, 0.2811], ["Al", 0.0658, 0.4393, 0.433], ["N", 0.0474, 0.4084, 0.503], ["O", 0.7958, 0.429, 0.5227], ["Sc", 0.9274, 0.5703, 0.3885], ["O", 0.7762, 0.8705, 0.2823], ["O", 0.685, 0.0293, 0.6042], ["O", 0.077, 0.9903, 0.291], ["O", 0.8462, 0.1553, 0.317], ["Sc", 0.2195, 0.3436, 0.5285], ["N", 0.1436, 0.2191, 0.3645], ["O", 0.41, 0.3637, 0.8199], ["N", 0.5374, 0.7896, 0.4024], ["O", 0.2755, 0.8734, 0.7628], ["Al", 0.4119, 0.3227, 0.7531], ["Al", 0.5204, 0.4775, 0.4273], ["O", 0.7614, 0.085, 0.223], ["Sc", 0.2147, 0.9944, 0.7173], ["N", 0.0333, 0.5852, 0.8231], ["O", 0.5777, 0.6626, 0.8027], ["Al", 0.266, 0.279, 0.6511], ["N", 0.1004, 0.3399, 0.8561], ["O", 0.6322, 0.897, 0.6959], ["Sc", 0.2938, 0.151, 0.8388], ["Al", 0.6542, 0.0114, 0.5388], ["Al", 0.4306, 0.4217, 0.2921], ["O", 0.3723, 0.7046, 0.7313], ["N", 0.7287, 0.2262, 0.6959], ["Al", 0.1276, 0.8813, 0.6225], ["O", 0.3204, 0.1014, 0.3556], ["N", 0.3335, 0.3937, 0.7098], ["Al", 0.831, 0.8688, 0.5192], ["N", 0.0186, 0.7924, 0.3741], ["Al", 0.42, 0.2769, 0.4968], ["O", 0.9117, 0.6498, 0.4648], ["O", 0.4311, 0.3111, 0.6348], ["Al", 0.8671, 0.3857, 0.7232], ["O", 0.9979, 0.9836, 0.5424], ["O", 0.8905, 0.112, 0.6769], ["Al", 0.7367, 0.5272, 0.4781], ["Sc", 0.3693, 0.1271, 0.5971], ["N", 0.6132, 0.1143, 0.3952], ["O", 0.8506, 0.8692, 0.4509], ["O", 0.7204, 0.7015, 0.7117], ["Sc", 0.1471, 0.672, 0.7582], ["Sc", 0.0444, 0.3032, 0.3375], ["Al", 0.6624, 0.5276, 0.3489], ["Sc", 0.8481, 0.2837, 0.2456], ["Al", 0.4125, 0.0163, 0.7934], ["Sc", 0.0764, 0.4353, 0.6115], ["O", 0.5723, 0.4168, 0.5276], ["Sc", 0.8426, 0.9142, 0.7007], ["O", 0.5846, 0.2285, 0.5979], ["Al", 0.5838, 0.1158, 0.4648], ["O", 0.0485, 0.3673, 0.2624], ["O", 0.3558, 0.5326, 0.5504], ["Al", 0.2819, 0.357, 0.3979], ["Sc", 0.5675, 0.5102, 0.67], ["Al", 0.3537, 0.8548, 0.5483], ["O", 0.7369, 0.1638, 0.5007], ["O", 0.5585, 0.9943, 0.7802], ["O", 0.1041, 0.6125, 0.4283], ["O", 0.4977, 0.982, 0.5118], ["N", 0.9318, 0.3685, 0.3851], ["O", 0.9867, 0.4499, 0.674], ["O", 0.1315, 0.929, 0.4618], ["Al", 0.1615, 0.0036, 0.523], ["Al", 0.6269, 0.856, 0.6263], ["Al", 0.7933, 0.1719, 0.6409], ["O", 0.1568, 0.4939, 0.7609], ["O", 0.9542, 0.7765, 0.6282], ["N", 0.7343, 0.5238, 0.6274], ["N", 0.567, 0.9231, 0.3054], ["Al", 0.7299, 0.6813, 0.7768], ["O", 0.8863, 0.3015, 0.7789], ["N", 0.4316, 0.8111, 0.6042], ["O", 0.6881, 0.8839, 0.5255], ["Al", 0.524, 0.9318, 0.3736], ["H", 0.129, 0.4253, 0.2433], ["H", 0.7099, 0.0319, 0.1939], ["H", 0.0616, 0.0106, 0.2567], ["H", 0.5047, 0.9304, 0.2794], ["H", 0.0758, 0.2424, 0.8459], ["H", 0.0757, 0.3371, 0.8938], ["H", 0.2036, 0.3937, 0.8548], ["H", 0.6275, 0.6073, 0.9188]]}, "definitions": "The barrier for holes is the channel's valence edge less the insulator's, and that for electrons is the insulator's conduction edge less the channel's. By our own rule, the glass's valence edge passes over one filled level for every 20 anions, which in oxides usually puts it 0.2 to 0.7 eV under the highest, and with nitrogen can put it further. Its conduction edge passes over up to as many empty levels that are spread over fewer than ten atoms.", "run_times": ["r²SCAN and HSE06 on the channel in our DFT code, 2 runs (3 to 12 atoms): 24 to 45 s each on 16 vCPUs (AMD EPYC, Intel Xeon).", "melt, quench and vibrations of the glass with PET-MAD, 6 runs (120 atoms): 2,406 to 2,623 s each on 4 vCPUs (AMD EPYC).", "r²SCAN relaxation of the glass in our DFT code, 6 runs (120 atoms): 150 to 354 s each on 16 vCPUs (AMD EPYC).", "levels of the glass in our DFT code, once with HSE06 and twice with dielectric-dependent PBE0, 6 runs (120 atoms): 215 to 368 s each on 16 vCPUs (AMD EPYC, Intel Xeon).", "melt and quench of the film with PET-MAD, 16 runs (150 atoms): 1,250 to 2,654 s each on 4 vCPUs (AMD EPYC, Intel Xeon).", "relaxation of the sheet on the film with PET-MAD and D3, 16 runs (186 atoms): 527 to 788 s each on 4 vCPUs (AMD EPYC).", "r²SCAN+rVV10 relaxation of the stack in our DFT code, 16 runs (186 atoms): 102 to 157 s each on 16 vCPUs (AMD EPYC)."]}